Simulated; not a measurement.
{"defect": "a dangling bond on Si, backed by two Ge and one Si", "passivant": "P in place of the Si", "place": "0.6 Å into the Si₀.₇₅Ge₀.₂₅ from interface 4, the lower (001) face of Si₀.₇₅Ge₀.₂₅ under SiO₂", "stack": "HfO₂/SiO₂ on Si₀.₇₅Ge₀.₂₅(001)", "series": ["one dangling bond's passivants (at H116, a dangling bond on Si, backed by two Ge and one Si) in a stack of HfO₂/SiO₂ on Si₀.₇₅Ge₀.₂₅(001), by the passivant", "P in place of the Si on the dangling bonds in a stack of HfO₂/SiO₂ on Si₀.₇₅Ge₀.₂₅(001)"], "model": "The clean cell has 289 atoms and is 10.9 × 10.9 Å in the plane. It repeats 16 Å of Si₀.₇₅Ge₀.₂₅, 6 Å of amorphous SiO₂, 10 Å of amorphous HfO₂ and 6 Å of amorphous SiO₂, with no vacuum. The cell is a periodic stack of 16 Å of Si₀.₇₅Ge₀.₂₅(001), at Si's r²SCAN lattice in the plane, and 10 Å of amorphous HfO₂, of about 9.5 g/cm³, with 6 Å of amorphous SiO₂ between them on each side. The alloy is ordered, and its outermost plane on each face is all Si. The channel's two faces have 24 Si–O and 4 Si–H bonds, and 2 Si–Si between their own atoms. The film has just enough oxygen to close every shell. The learned potentials NEP89 and PET-MAD melted the film and cooled it over about 160 ps, with restraints that kept the faces' chosen bonds, the layers and a small dipole, and kept it from crystallising. It was chosen from several such quenches for a clean gap and a weak field in the channel, in r²SCAN, as HfO₂/SiO₂ on Si(001), whose elements were then changed. r²SCAN made and undid 12 defects in it, to let it settle, and relaxed its atoms and its period. A real interface has many local structures, and this is only one model.", "method": "Plane-wave PAW DFT in our DFT code, with waves that fade out about a cutoff of 510 eV and end at 561, the one k-point (¼, ¼, ¼) and 0.01 eV of Gaussian smearing. The meta-GGA r²SCAN and the screened hybrid HSE06 each relaxed all the atoms, at a fixed lattice. The learned potential PET-MAD, which knows no charge, relaxed 11 starts of the bare defect and 15 with the passivant, and proposed their forms. Rough neutral single points, and then the relaxed states' orbitals, suggested which charges could be stable with the Fermi level between about -1.6 and 2.5 eV on HSE06's scale below. No charge past ±4 was tried, nor past ±2 in a cell that differs from the clean one only by an O atom or an added H. r²SCAN relaxed the likeliest forms, and any that were built by rule, with the charge +1, 0 or −1 when bare and 0, −1 or −2 with the passivant. HSE06 relaxed the lowest of them, and further starts. Each charge's lowest state was then solved again with a free spin and a search for lower electronic states. A charge counts only if it stays at the defect, and its periodic images are removed by this study's own solution of Komsa and Pasquarello's model for layered dielectrics. The single points are only of the charges that HSE06 holds. So small a cell can't show a shallow level. A layer's band edges are calculated apart, in the same functional on a k-mesh, and lined up by the potential at its inner atoms. They are the bulk material's, and lack a thin layer's confinement, though a monolayer's are those of the lone sheet. A crystal's have r²SCAN's shift from spin–orbit coupling, which nothing else has, and a glass's lie in the tails of its bands. No energy has vibrations or temperature.", "known_errors": "Against 10 measured activation energies of H₂'s reaction with dangling bonds and of the H's loss, with zero-point terms, HSE06 was 0.35 eV off on average (16% of their size). That missed our marks, but beat predicting no change between like cases. The others' mean misses were: HISS 0.36 eV (17%), r²SCAN 0.39 eV (18%). At the Si and Ge of a channel, its barriers counted from H₂ in the gas were on average 0.33 eV too low (21%), and its energies to free an H atom 0.48 eV too high (18%). Some of the measured barriers count from H₂ dissolved in the oxide, which could move that first error by 0.1 eV (6%) either way. Those are all in Si, SiGe, SiC or SiO₂, and no other material's, passivant's or step's energy was checked. r²SCAN's anharmonic X–H stretches were on average 2.6% from 12 measured ones, some of them on free surfaces. That failed our check, as it did no better between like cases than predicting no change. Against 10 measured levels of dangling bonds at Si and SiC under SiO₂, HSE06 was 0.58 eV off on average (28% of the gap). That failed our check, as it did no better between like cases than predicting no change. On Si its +1/0 levels were on average 0.31 eV too low (28%), and its 0/−1 levels 0.13 eV too high (12%). On SiC those of a C adatom over a second-layer C, which may not be the measured centre, were 2.01 eV too high (62%). Against 46 measured levels of main-group defects in bulk crystals, placed in the middle of such stacks' channels, HSE06 gave a value for 43, and was 0.13 eV off on average (7% of the gap). That missed our marks, but beat predicting no change between like cases. Against 24 measured levels of transition metals placed likewise, HSE06 was 0.18 eV off on average (13% of the gap). That passed our check. Against 9 measured levels in insulators, which are less surely assigned, HSE06 gave a value for 7, and was 0.54 eV off on average (8% of the insulator's calculated gap), mostly too low. That missed our marks, but beat predicting no change between like cases. Against 36 measured valence offsets at insulators, HSE06 was 0.73 eV off on average (36% of their size), mostly too low. That missed our marks, but beat predicting no change between like cases. HSE06's isotropic hyperfine couplings were a median of 22% from 9 measured ones. That missed our marks, but beat predicting no change between like cases. This stack's HSE06 barrier for holes from amorphous HfO₂ into amorphous SiO₂, as a mean over its interfaces, is 0.54 eV (53%) under the median of 2 laboratories' measurements. A 4×4 k-mesh moved r²SCAN's formation energies of seven defects by up to 0.03 eV (about 1%) in a stack on Si that is 12 Å wide, and a Si vacancy's by 0.18 eV (about 5%) in one of 11 Å. The search for forms had one round unless the method says two, and it can miss a lower one, above all in a glass. After one round, a harder search put some charge over 0.1 eV lower in r²SCAN in 18 of 70 random defects, by 0.55 eV on average (19% of those formation energies) and up to 1.3. After two, a third round did so in 8 of 50 others, by 0.47 eV on average (23% of those formation energies) and up to 1.0. A state with fewer than two unpaired electrons had our DFT code's light search for lower electronic states, and its standard one lowered none of 180 such states. In 139 defects, VASP's r²SCAN levels on the same structures differed by 0.02 eV on average (0.8% of the first layer's HSE06 gap). In 73 cases drawn at random, a wider search from another seed found a passivated form over 0.1 eV lower in r²SCAN for 21, by up to 3.44 eV (74% of its binding energy). In 69 cases, VASP's r²SCAN binding energy on the same structures differed by 0.03 eV on average (0.5%).", "notes": ["Bare: At a level outside the gap of Si₀.₇₅Ge₀.₂₅, one of the two charges would in time give its carrier to those bands. It stays at the defect here, since this thin cell's gap is wider or its own atoms hold it.", "With the passivant: Other charges were tried only in r²SCAN, which gave none that HSE06 took up. This cell can't show a shallow level."], "conventions": "Edges, levels and orbitals count from each functional's own valence edge of Si₀.₇₅Ge₀.₂₅, where that layer comes nearest to the bare defect. A built-in field makes that edge vary with depth, which moves any energy that changes the charge. A binding energy is what it takes to remove the passivant, and a reaction energy is negative where passivation gives energy off. A solid element has its r²SCAN structure, a dense k-mesh, and no spin unless it's Cr, Mn, Fe, Co or Ni. An energy at an edge or at mid-gap has the Fermi level there in Si₀.₇₅Ge₀.₂₅, and each defect in its lowest held charge. Atoms keep their numbers in the clean stack, added ones follow those, and z runs across the layers. Each near atom is at its periodic image nearest the defect, so a bond may cross the cell's edge. An IAO charge is an atom's charge in our DFT code's intrinsic atomic orbitals.", "band_edges_eV": {"HSE06": {"Si₀.₇₅Ge₀.₂₅": {"valence": 0.0, "conduction": 0.91}, "amorphous HfO₂": {"valence": -3.5, "conduction": 2.05}, "amorphous SiO₂": {"valence": -4.07, "conduction": 3.4}}, "HISS": {"Si₀.₇₅Ge₀.₂₅": {"valence": 0.0, "conduction": 1.17}, "amorphous HfO₂": {"valence": -3.94, "conduction": 2.42}, "amorphous SiO₂": {"valence": -4.61, "conduction": 3.93}}, "TASK": {"Si₀.₇₅Ge₀.₂₅": {"valence": 0.0, "conduction": 0.84}, "amorphous HfO₂": {"valence": -3.25, "conduction": 2.07}, "amorphous SiO₂": {"valence": -3.86, "conduction": 4.64}}, "r²SCAN": {"Si₀.₇₅Ge₀.₂₅": {"valence": 0.0, "conduction": 0.57}, "amorphous HfO₂": {"valence": -2.99, "conduction": 1.46}, "amorphous SiO₂": {"valence": -3.46, "conduction": 2.9}}, "G₀W₀ from HSE06, in the bulk crystal, on HSE06's scale, with no like correction to the defect's levels": {"known_error": "G₀W₀'s edges aren't shown to be better than the hybrids'. It has no vertex terms or vibrations, its gap of Si is 1.41 eV, or 26% over the 1.12 measured at room temperature, and a start from r²SCAN made seven crystals' gaps 6 to 15% narrower.", "Si₀.₇₅Ge₀.₂₅": {"valence": -0.55, "conduction": 0.63}}}, "reaction_energy_at_mid-gap_eV": {"exchanging atoms with black P and Si": {"HSE06": -1.48, "HISS": -1.48, "r²SCAN": -1.41}}, "effect on the gap of Si₀.₇₅Ge₀.₂₅": {"bare, it has a deep level in the gap; with the passivant, it is neutral across the gap": ["HSE06", "HISS", "r²SCAN"]}, "lowest_held_charges_as_the_Fermi_level_rises_through_that_gap": {"bare": {"HSE06": ["0", "−1"], "HISS": ["0", "−1"], "TASK": ["0", "−1"], "r²SCAN": ["0", "−1"]}, "passivated": {"HSE06": ["0"], "HISS": ["0"], "r²SCAN": ["0"]}}, "charge_transition_levels_eV": {"bare": {"+1/0": {"HSE06": -0.3, "HISS": -0.25, "TASK": -0.45}, "0/−1": {"HSE06": 0.49, "HISS": 0.81, "TASK": 0.43, "r²SCAN": 0.28}}, "passivated": "No deep level was found."}, "agreement_of_the_functionals": {"all_give_the_reaction_with_the_elements_one_sign": true, "all_give_one_effect_on_the_gap": true}, "bare_at_mid-gap_in_HSE06": [{"charge": "0", "net_spin_moment_mu_B": 1, "atoms": [{"atom": "Si6", "bonds_angstrom": {"Ge16": 2.363, "Ge9": 2.365, "Si5": 2.393}, "bond_angles_degrees": [103.6, 106.4, 109.9], "iao_charge": -0.01, "iao_charge_in_the_clean_stack": 0.11}], "largest_move_of_a_host_atom_angstrom": {"within 5 Å": 0.12, "beyond": 0.08}, "hirshfeld_spins": {"Si6": 0.55}, "hyperfine_couplings_MHz": [{"atom": "Si6", "isotope": "Si-29", "isotropic": -297.1, "principal_values": [-434.2, -229.7, -227.4]}, {"atom": "Si21", "isotope": "Si-29", "isotropic": -46.2, "principal_values": [-53.0, -43.4, -42.1]}, {"atom": "Si22", "isotope": "Si-29", "isotropic": -39.2, "principal_values": [-46.0, -36.2, -35.3]}, {"atom": "Si5", "isotope": "Si-29", "isotropic": -11.0, "principal_values": [-23.6, -5.5, -3.7]}], "localised_orbitals": [{"eV": -0.62, "spin": "up", "filling": 1.0, "share_on_the_near_atoms": 0.65, "largest_shares": {"Si6": 0.32, "Ge16": 0.05, "Si21": 0.05}}, {"eV": 0.89, "spin": "down", "filling": 0.0, "share_on_the_near_atoms": 0.74, "largest_shares": {"Si6": 0.39, "Si5": 0.07}}], "included_correction_for_periodic_images_eV": 0.0}], "passivated_in_HSE06": [{"charge": "0", "net_spin_moment_mu_B": 0, "atoms": [{"atom": "P290", "bonds_angstrom": {"Si5": 2.327, "Ge9": 2.351, "Ge16": 2.353}, "bond_angles_degrees": [99.5, 101.1, 103.8], "iao_charge": -0.24}], "new_bonds_angstrom": {"Si5–P290": 2.33, "Ge9–P290": 2.35, "Ge16–P290": 2.35}, "largest_move_of_a_host_atom_angstrom": {"within 5 Å": 0.12, "beyond": 0.05}, "included_correction_for_periodic_images_eV": 0.0, "near_atoms_angstrom": {"P290": [0.0, 0.0, 0.0], "Si5": [-1.59, -1.69, 0.21], "Ge9": [1.71, -0.81, 1.39], "Ge16": [-0.83, 1.72, 1.37], "O115": [-2.03, -2.32, -1.24], "O161": [-1.43, -0.64, -3.08], "O276": [1.31, -0.28, -3.21], "O111": [2.56, -1.96, -1.45], "O213": [-0.55, 1.75, -3.03], "Si131": [-0.2, 0.27, -3.57], "Si21": [-2.24, 0.52, 2.82], "Si22": [0.6, -2.28, 2.85], "Si13": [-3.47, -0.77, 1.29], "Si1": [3.32, -1.82, 0.01], "Si14": [-0.63, -3.51, 1.3], "Si7": [-1.92, 3.39, 0.08], "O117": [-2.35, 2.82, -1.38]}}], "charges_tried_and_not_held_with_the_passivant": {"r²SCAN": {"−1": "an electron lay in the stack's own empty states, wholly or in part", "−2": "an electron lay in the stack's own empty states, wholly or in part"}}, "run_times": ["r²SCAN relaxation in our DFT code, 11 runs (288 to 289 atoms): 196 to 686 s each on 16 vCPUs (AMD EPYC, AMD EPYC 9755, AMD EPYC 9R45, Intel Xeon).", "search of the defect's forms with the learned potential PET-MAD, 2 runs (288 atoms): 180 to 257 s each on 16 vCPUs (AMD EPYC).", "r²SCAN single point with a search for lower states in our DFT code, 7 runs (288 to 289 atoms): 196 to 568 s each on 32 vCPUs (AMD EPYC, Intel Xeon).", "r²SCAN rough single points on the proposed forms in our DFT code, 3 runs (288 atoms): 40 to 187 s each on 16 vCPUs (AMD EPYC).", "r²SCAN relaxation in our DFT code, 5 runs (288 atoms): 170 to 1,085 s each on 32 vCPUs (AMD EPYC, AMD EPYC 9755).", "HSE06 relaxation in our DFT code, 2 runs (288 to 289 atoms): 525 to 642 s each on 32 vCPUs (AMD EPYC, Intel Xeon).", "HSE06 single point with a search for lower states in our DFT code, 4 runs (288 to 289 atoms): 74 to 87 s each on one H200.", "HSE06 relaxation in our DFT code, 2 runs (288 atoms): 27 to 47 s each on one H200.", "HSE06 relaxation in our DFT code (288 atoms): 37 s on one H100.", "HISS single point with a search for lower states in our DFT code, 3 runs (288 atoms): 84 to 104 s each on one H200.", "HISS single point with a search for lower states in our DFT code, 2 runs (288 to 289 atoms): 99 to 105 s each on one H100.", "TASK single point with a search for lower states in our DFT code, 4 runs (288 to 289 atoms): 206 to 634 s each on 32 vCPUs (AMD EPYC).", "HSE06 single point with a search for lower states in our DFT code (288 atoms): 92 s on one H100."]}